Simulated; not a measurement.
{"formula": "Mg2CdTe3", "space_group": "Cc", "property": "surface energy and band edges", "of": {"face": "(3 3 -1)", "terminations": ["Mg2CdTe3, with Mg2CdTe3 at 2.28 Å beneath it as cut", "Mg2CdTe3, with Mg2CdTe3 at 2.28 Å beneath it as cut"]}, "method": {"name": "r²SCAN+rVV10 on a slab, with HSE06 for the band edges that are marked so", "program": "dft", "known_error": "In our tests on ten faces, ionisation energies were on average 0.4 eV off in HSE06 and 0.8 in r²SCAN, and up to 1.1 and 1.7 too low (MgO), and seven faces' affinities 0.3 and 0.4 eV off on average, and up to 0.9 and 1.2; the surface energy is untested."}, "notes": ["The cut breaks 4.5 Mg–Te (2.78 to 2.79 Å) and 2.3 Cd–Te (2.83 Å) bonds per nm², for the two new faces together.", "The slab's two sides end in the same planes, but their atoms may lie differently, so its energy and stress are their means, and any pair of numbers has one for each.", "The slab is bare and stoichiometric. A learned potential (PET-OMat) chose its cut and starting positions, from which r²SCAN+rVV10 relaxed it, with its middle held. A reconstruction may have been missed.", "The remaining notes are on the crystal's structure and ground state.", "The gap in r²SCAN+rVV10 is typically 20 to 30% too narrow, by our tests.", "With spin–orbit coupling a gap in r²SCAN+rVV10 is usually too narrow, so it needn't be nearer the real one than the gap without."], "structure": {"cell": {"a": 7.914, "b": 13.713, "c": 7.921, "beta": 109.45}, "sites": [["Mg", "4a", 0, 0.0831, 0], ["Mg", "4a", 0.0017, 0.2495, 0.5001], ["Cd", "4a", 0.0016, 0.4161, 1.0007], ["Te", "4a", 0.3733, 0.0853, 0.122], ["Te", "4a", 0.3748, 0.2524, 0.6272], ["Te", "4a", 0.3806, 0.4166, 0.1272]], "relaxed_in": "r²SCAN+rVV10", "starting_structure": "a calculated one from the Alexandria database", "slab": {"atoms": 96, "thickness_A": 18.3, "surface_cell": {"a": 7.92, "b": 22.41, "gamma": 90.0}}}, "values": {"mean_surface_energy_J_per_m2": 0.44, "ionisation_energy_eV": [5.95, 5.96], "electron_affinity_eV": [3.55, 3.56], "ionisation_energy_hse06_eV": [6.17, 6.18], "electron_affinity_hse06_eV": [3.46, 3.47], "mean_tensile_surface_stress_averaged_over_directions_N_per_m": 0.2, "outer_atoms_move_out_from_slab_middle_A": [{"Te": 0.21, "Mg": -0.52, "Cd": -0.58}, {"Te": 0.21, "Mg": -0.52, "Cd": -0.58}]}, "ground_state": {"method": "r²SCAN+rVV10", "program": "dft", "energy_above_hull_meV_per_atom": 2, "magnetic_order": "none"}, "notes_on_the_results": {"notes": ["The values leave out spin–orbit coupling, which takes the crystal's gap from 2.40 to 2.14 eV, and can move both band edges."]}, "run_times": {"this_property": ["The learned potential PET-OMat, first guess at the structure, which DFT may not use (12 atoms): 10 s on 4 vCPUs (Intel Xeon).", "The learned potential PET-OMat, screening and relaxations of candidate slabs, 3 runs (at most 128 atoms): from 45 s (1 face) to 7.5 min (15 faces) on 16 vCPUs, summing to 9.2 min.", "r²SCAN+rVV10 relaxation in a fixed cell (24 atoms, 9 k-points, cell with vacuum, 4 steps): 61 s on 4 vCPUs (AMD EPYC 9R45).", "r²SCAN+rVV10 relaxation in a fixed cell, 5 runs (cell with vacuum): from 46 s (36 atoms, 9 k-points, 5 steps) to 2.9 min (96 atoms, 4 k-points, 5 steps) on 16 vCPUs, summing to 8.7 min.", "r²SCAN+rVV10 single point, 6 runs: from 18 s (12 atoms, 33 k-points) to 2.1 min (60 atoms, 4 k-points, cell with vacuum) on 4 vCPUs, summing to 4.8 min.", "r²SCAN+rVV10 single point, 8 runs (cell with vacuum): from 19 s (60 atoms, 1 k-point) to 2.6 min (60 atoms, 3 k-points) on 16 vCPUs, summing to 9.1 min.", "r²SCAN+rVV10 single point with band energies, 3 runs (cell with vacuum): from 72 s (36 atoms, 9 k-points, bands at 20 k-points) to 5.3 min (96 atoms, 4 k-points, bands at 12 k-points) on 16 vCPUs (AMD EPYC), summing to 11 min.", "r²SCAN+rVV10 single point with band energies (12 atoms, 3×3×3 k-mesh, bands at 1 k-point): 14 s on 4 vCPUs (AMD EPYC).", "HSE06 single point with band energies (12 atoms, 3×3×3 k-mesh, bands at 1 k-point): 31 s on 16 vCPUs (AMD EPYC).", "HSE06 single point, 2 runs (cell with vacuum): 7.2 min (24 atoms, 4 k-points) and 7.5 min (60 atoms, 1 k-point) on 16 vCPUs (AMD EPYC).", "HSE06 single point (60 atoms, 2 k-points, cell with vacuum): 26 min on 32 vCPUs (Intel Xeon).", "Together these used 29 vCPU-hours.", "These runs were for 3 cuts of its faces together."]}}